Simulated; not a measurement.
{"formula": "Ho2CuGe4O12", "space_group": "P-1", "property": "magnetic ordering temperature, exchange couplings and magnons", "method": {"name": "r²SCAN+U (U = 3 eV on Cu) fit to collinear orders' energies, with a classical Monte Carlo", "program": "Our DFT code and UppASD 6.0.2", "known_error": "Our tests had too few crystals with such spins to give its error."}, "notes": ["These values belong to the calculated collinear order, which may well not be the real one, and another order would have others.", "The couplings are from the energies of collinear orders, with the relaxed crystal held. 14 runs were made, in cells of up to 38 atoms. The k-meshes have 24 to 36 points.", "Without a U, this fit gave KCuF₃ five times its measured temperature, so with spins on Cu its temperatures may be far too high.", "The model leaves out anisotropy, which can hold a collinear order against a small gain.", "The Curie–Weiss temperature is much rougher than an ordering temperature, and can have the wrong sign where couplings compete.", "A coupling's neighbours are the number of such pairs that an atom of its first site has, on average.", "With the same couplings, quantum spins S would have mean-field and Curie–Weiss temperatures (S + 1)/S times as large as these classical ones.", "With a U the couplings and magnons may still be too strong. Classical spins order too low, which can hide that in the temperature.", "The remaining notes are on the crystal's structure and ground state.", "Ho is calculated as trivalent, with its 4f electrons held in the core, so their moment and levels are left out. Its PAW file is pslibrary's, regenerated with an added f projector that was set by agreement with VASP.", "In our tests on ten oxides and oxychlorides of divalent Cu, the gap in r²SCAN with a U missed measured ones by 0.4 eV on average, and was from 1.0 too narrow to 0.4 too wide.", "r²SCAN+U can choose the wrong magnetic order, or give one to a crystal that really has none."], "caution": "Some of these results are doubtful; see the notes after them.", "values": {"curie_temperature_without_4f_moments_K": null, "mean_field_temperature_without_4f_moments_K": null, "curie_weiss_temperature_without_4f_moments_K": -0.71, "model_keeps_the_order": false, "magnon_bandwidth_meV": null, "mean_spins_with_what_they_induce_μB": {"Cu": 1.0}, "chief_couplings": [{"pair": "Cu–Cu", "distance_Å": 4.92, "neighbours": 2, "J_meV": 0.0}, {"pair": "Cu–Cu", "distance_Å": 7.16, "neighbours": 2, "J_meV": 0.0}, {"pair": "Cu–Cu", "distance_Å": 7.77, "neighbours": 2, "J_meV": -0.04}, {"pair": "Cu–Cu", "distance_Å": 7.88, "neighbours": 2, "J_meV": 0.0}, {"pair": "Cu–Cu", "distance_Å": 8.27, "neighbours": 2, "J_meV": -0.01}, {"pair": "Cu–Cu", "distance_Å": 9.01, "neighbours": 2, "J_meV": 0.0}, {"pair": "Cu–Cu", "distance_Å": 9.09, "neighbours": 2, "J_meV": -0.03}]}, "structure": {"cell": {"a": 4.923, "b": 7.163, "c": 7.877, "alpha": 66.5, "beta": 87.31, "gamma": 77.61}, "sites": [["Ho", "2i", 0.0469, 0.7686, 0.4535], ["Cu", "1a", 0, 0, 0], ["Ge", "2i", 0.4202, 0.3814, 0.7938], ["Ge", "2i", 0.4614, 0.1649, 0.2236], ["O", "2i", 0.218, 0.423, 0.6035], ["O", "2i", 0.2271, 0.065, 0.3896], ["O", "2i", 0.2476, 0.0094, 0.7962], ["O", "2i", 0.2526, 0.7733, 0.1939], ["O", "2i", 0.2667, 0.3003, 0.01], ["O", "2i", 0.4108, 0.6556, 0.7147]], "relaxed_in": "r²SCAN+U (U = 3 eV on Cu)", "starting_structure": "a measured one from the Crystallography Open Database"}, "ground_state": {"method": "r²SCAN+U", "program": "our DFT code", "energy_above_hull_meV_per_atom": 21, "magnetic_order_without_4f_moments": "ferromagnetic", "kind_of_order_is_decided_in_this_method": false}, "notes_on_the_results": {"notes": ["They are fitted to E = −Σ J e·e over pairs of unit vectors, so a positive J favours parallel spins. There are 7 couplings, out to 9.1 Å, which take in those of longer bonds. They have as many terms as there are energies, so nothing tests the fit. The 4f spins of Ho are left out, since those electrons are held in the core. So these results are for the other spins alone. In the real crystal the 4f spins couple to those, which can change the order, its temperature and its magnons, most where the other spins' own couplings are weak. One of the orders lies 0.15 meV per spin below the calculated order.", "All of one atom's couplings add up to: Cu −0.18 meV.", "Cooled in UppASD, the model ends in another collinear order, 0.15 meV per spin below this order. In that state the Cu–Cu pairs at 7.77 Å that are parallel in this order have a mean cosine of −1.00, and the Cu–Cu pairs at 9.09 Å that are parallel in this order have a mean cosine of −1.00.", "In a classical Monte Carlo (UppASD) the cooled state orders at 0.21 K, against 0.46 K in mean field. Since that state isn't the collinear order that was calculated, neither of its temperatures is given as a value. In one direction the order has next to no stiffness, so the Monte Carlo's figure depends much on the shape of the sample that was simulated, and isn't given as a value.", "The remaining notes are on the crystal's structure and ground state.", "The magnetic order is undecided, since the lowest states are too close to rank with confidence.", "The gap depends on the order: in r²SCAN+U and on the same k-points, another state, with opposed spins and no net moment, has a gap that is 0.11 eV wider."]}, "run_times": {"this_property": ["Our DFT code, r²SCAN+U single point, 14 runs (38 atoms, spin-polarised): from 17 s (24 k-points) to 40 s (36 k-points) on 16 vCPUs (AMD EPYC), summing to 5.9 min.", "UppASD, classical Heisenberg Monte Carlo temperature scan with the model's ground state (1 spin and 7 couplings per cell, supercells of some thousands of spins): 25 s on 16 vCPUs (Intel Xeon).", "Together these used 1.7 vCPU-hours."]}}